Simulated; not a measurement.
{"formula": "Li4SnSb2", "space_group": "R-3m", "property": "band gap", "method": {"name": "HSE06, without phonons or spin–orbit coupling, but for the values that name the coupling", "program": "dft", "known_error": "In our tests on 27 semiconductors to which it gave under 1 eV, HSE06 missed the measured gap by 0.2 eV on average."}, "notes": ["HSE06's band edges were sought on its k-mesh, at points where the ground state's bands lie at or near their edges, and where its own levels pointed to a narrower gap. So a place that symmetry doesn't fix is usually taken from those bands, and is only rough.", "The change that spin–orbit coupling makes to the gap is from HSE06 made self-consistent with it.", "In our tests on 16 gaps under 4 eV, HSE06 with the coupling was 0.2 eV narrower than measured on average, and it can be 1 eV narrower in an ionic crystal.", "Coordinates of k are in the reciprocal axes of the conventional cell."], "structure": {"cell": {"a": 4.776, "c": 23.496}, "sites": [["Li", "6c", 0, 0, 0.1305], ["Li", "6c", 0, 0, 0.3867], ["Sn", "3a", 0, 0, 0], ["Sb", "6c", 0, 0, 0.2513]], "relaxed_in": "r²SCAN", "starting_structure": "a calculated one from the Alexandria database"}, "values": {"band_gap_eV": 0.8, "gap_type": "indirect", "valence_top_at": "near k = (0.13, 0, 0.6)", "conduction_bottom_at": "zone-boundary point k = (0.5, 0, 0.5)", "least_direct_gap_eV": 1.15, "least_direct_gap_at": "near k = (0, 0.14, 0.46)", "band_gap_with_spin_orbit_eV": 0.71, "least_direct_gap_with_spin_orbit_eV": 0.96}, "ground_state": {"method": "r²SCAN", "program": "dft", "energy_above_hull_meV_per_atom": 63, "band_gap_eV": 0.68, "band_gap_with_spin_orbit_eV": 0.57, "magnetic_order": "none"}, "run_times": {"this_property": ["HSE06 single point with band energies, 2 runs (7 atoms): 11 s (36 k-points, bands at 5 k-points) and 21 s (108 k-points, bands at 9 k-points) on 16 vCPUs (Intel Xeon).", "HSE06+SOC single point with band energies (7 atoms, 36 k-points, bands at 5 k-points): 76 s on 16 vCPUs (Intel Xeon).", "Together these used 29 vCPU-minutes."]}}